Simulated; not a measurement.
{"formula": "C15H22N2", "space_group": "P2_1", "property": "electric field gradients and quadrupole couplings", "method": {"name": "r²SCAN+rVV10", "program": "dft", "known_error": "In our tests on 74 crystals, 83 quadrupole couplings of various elements lay typically 10% from the measured ones, and within 25% four times in five, though small ones can be far off."}, "notes": ["The gradients are for atoms at rest. Vzz is the tensor's principal value of largest size. A coupling is the size of eQVzz/h, for the isotope's tabulated quadrupole moment Q (Stone, IAEA, INDC(NDS)-0833, 2021). A site's number counts its element's sites in the structure's order.", "Our tests had no ²H, and no ¹⁴N in a molecule. Where water or a CH₃, NH₃ or NH₄ group turns, a measured coupling is an average, and can be far smaller.", "The remaining notes are on the crystal's structure and ground state.", "In a crystal of molecules, the gap in r²SCAN+rVV10 was typically 35 to 45% narrower than by G₀W₀ in our tests."], "caution": "Some of these results are doubtful; see the notes after them.", "structure": {"cell": {"a": 8.461, "b": 7.996, "c": 9.73, "beta": 94.58}, "sites": [["C", "2a", 0.0402, 0, 0.2319], ["C", "2a", 0.0763, 0.6276, 0.7868], ["C", "2a", 0.0857, 0.9389, 0.3642], ["C", "2a", 0.1121, 0.9368, 0.118], ["C", "2a", 0.1944, 0.4348, 0.3745], ["C", "2a", 0.2012, 0.8164, 0.3811], ["C", "2a", 0.227, 0.8142, 0.137], ["C", "2a", 0.248, 0.421, 0.128], ["C", "2a", 0.2744, 0.7518, 0.2685], ["C", "2a", 0.3163, 0.1031, 0.6498], ["C", "2a", 0.3245, 0.4536, 0.2742], ["C", "2a", 0.4117, 0.1128, 0.8992], ["C", "2a", 0.4277, 0.3632, 0.7494], ["C", "2a", 0.4462, 0.1721, 0.7545], ["C", "2a", 0.4464, 0.3166, 0.3114], ["H", "2a", 0.0321, -0.0106, 0.4527], ["H", "2a", 0.0779, 0.9828, 0.0153], ["H", "2a", 0.0914, 0.5128, 0.3452], ["H", "2a", 0.1542, 0.3051, 0.3738], ["H", "2a", 0.1518, 0.509, 0.1023], ["H", "2a", 0.2043, 0.1665, 0.6646], ["H", "2a", 0.1975, 0.2952, 0.1227], ["H", "2a", 0.2403, 0.4664, 0.4793], ["H", "2a", 0.2382, 0.7704, 0.4833], ["H", "2a", 0.2799, 0.7662, 0.0476], ["H", "2a", 0.293, 0.1547, 0.9197], ["H", "2a", 0.296, 0.9701, 0.6623], ["H", "2a", 0.3045, 0.3936, 0.7634], ["H", "2a", 0.3328, 0.4306, 0.0498], ["H", "2a", 0.3471, 0.1273, 0.5449], ["H", "2a", 0.3845, 0.1966, 0.3042], ["H", "2a", 0.4126, 0.977, 0.9076], ["H", "2a", 0.4563, 0.4133, 0.6499], ["H", "2a", 0.4588, 0.8105, 0.7577], ["H", "2a", 0.4946, 0.1646, 0.9799], ["H", "2a", 0.4986, 0.3305, 0.417], ["H", "2a", 0.501, 0.4278, 0.8299], ["N", "2a", 0.1706, 0.7322, 0.8028], ["N", "2a", 0.3933, 0.6267, 0.2913]], "relaxed_in": "r²SCAN+rVV10", "starting_structure": "a measured one from the Crystallography Open Database"}, "values": {"sites": {"C1": {"Vzz_1e21_V_per_m2": -1.96, "asymmetry": 0.04}, "C2": {"Vzz_1e21_V_per_m2": -3.72, "asymmetry": 0.06}, "C3": {"Vzz_1e21_V_per_m2": 2.94, "asymmetry": 0.27}, "C4": {"Vzz_1e21_V_per_m2": 2.98, "asymmetry": 0.27}, "C5": {"Vzz_1e21_V_per_m2": 0.56, "asymmetry": 0.12}, "C6": {"Vzz_1e21_V_per_m2": 2.92, "asymmetry": 0.1}, "C7": {"Vzz_1e21_V_per_m2": 2.97, "asymmetry": 0.02}, "C8": {"Vzz_1e21_V_per_m2": 0.44, "asymmetry": 0.28}, "C9": {"Vzz_1e21_V_per_m2": -2.62, "asymmetry": 0.95}, "C10": {"Vzz_1e21_V_per_m2": 0.86, "asymmetry": 0.55}, "C11": {"Vzz_1e21_V_per_m2": 2.53, "asymmetry": 0.1}, "C12": {"Vzz_1e21_V_per_m2": 0.42, "asymmetry": 0.6}, "C13": {"Vzz_1e21_V_per_m2": 0.68, "asymmetry": 0.37}, "C14": {"Vzz_1e21_V_per_m2": 2.54, "asymmetry": 0.08}, "C15": {"Vzz_1e21_V_per_m2": 0.76, "asymmetry": 0.37}, "H1": {"Vzz_1e21_V_per_m2": 2.87, "asymmetry": 0.07, "isotope": "2H", "quadrupole_coupling_size_MHz": 0.199, "highest_NQR_line_MHz": 0.152}, "H2": {"Vzz_1e21_V_per_m2": 2.88, "asymmetry": 0.06, "isotope": "2H", "quadrupole_coupling_size_MHz": 0.199, "highest_NQR_line_MHz": 0.152}, "H3": {"Vzz_1e21_V_per_m2": 2.8, "asymmetry": 0.04, "isotope": "2H", "quadrupole_coupling_size_MHz": 0.193, "highest_NQR_line_MHz": 0.147}, "H4": {"Vzz_1e21_V_per_m2": 2.82, "asymmetry": 0.03, "isotope": "2H", "quadrupole_coupling_size_MHz": 0.195, "highest_NQR_line_MHz": 0.148}, "H5": {"Vzz_1e21_V_per_m2": 2.84, "asymmetry": 0.03, "isotope": "2H", "quadrupole_coupling_size_MHz": 0.196, "highest_NQR_line_MHz": 0.149}, "H6": {"Vzz_1e21_V_per_m2": 2.78, "asymmetry": 0.04, "isotope": "2H", "quadrupole_coupling_size_MHz": 0.192, "highest_NQR_line_MHz": 0.146}, "H7": {"Vzz_1e21_V_per_m2": 2.81, "asymmetry": 0.03, "isotope": "2H", "quadrupole_coupling_size_MHz": 0.194, "highest_NQR_line_MHz": 0.147}, "H8": {"Vzz_1e21_V_per_m2": 2.8, "asymmetry": 0.02, "isotope": "2H", "quadrupole_coupling_size_MHz": 0.194, "highest_NQR_line_MHz": 0.146}, "H9": {"Vzz_1e21_V_per_m2": 2.87, "asymmetry": 0.04, "isotope": "2H", "quadrupole_coupling_size_MHz": 0.198, "highest_NQR_line_MHz": 0.151}, "H10": {"Vzz_1e21_V_per_m2": 2.87, "asymmetry": 0.05, "isotope": "2H", "quadrupole_coupling_size_MHz": 0.198, "highest_NQR_line_MHz": 0.151}, "H11": {"Vzz_1e21_V_per_m2": 2.81, "asymmetry": 0.03, "isotope": "2H", "quadrupole_coupling_size_MHz": 0.194, "highest_NQR_line_MHz": 0.147}, "H12": {"Vzz_1e21_V_per_m2": 2.85, "asymmetry": 0.04, "isotope": "2H", "quadrupole_coupling_size_MHz": 0.197, "highest_NQR_line_MHz": 0.149}, "H13": {"Vzz_1e21_V_per_m2": 2.84, "asymmetry": 0.03, "isotope": "2H", "quadrupole_coupling_size_MHz": 0.196, "highest_NQR_line_MHz": 0.149}, "H14": {"Vzz_1e21_V_per_m2": 2.84, "asymmetry": 0.02, "isotope": "2H", "quadrupole_coupling_size_MHz": 0.197, "highest_NQR_line_MHz": 0.148}, "H15": {"Vzz_1e21_V_per_m2": 2.83, "asymmetry": 0.02, "isotope": "2H", "quadrupole_coupling_size_MHz": 0.196, "highest_NQR_line_MHz": 0.148}, "H16": {"Vzz_1e21_V_per_m2": 2.78, "asymmetry": 0.03, "isotope": "2H", "quadrupole_coupling_size_MHz": 0.192, "highest_NQR_line_MHz": 0.146}, "H17": {"Vzz_1e21_V_per_m2": 2.85, "asymmetry": 0.03, "isotope": "2H", "quadrupole_coupling_size_MHz": 0.197, "highest_NQR_line_MHz": 0.149}, "H18": {"Vzz_1e21_V_per_m2": 2.79, "asymmetry": 0.02, "isotope": "2H", "quadrupole_coupling_size_MHz": 0.193, "highest_NQR_line_MHz": 0.145}, "H19": {"Vzz_1e21_V_per_m2": 2.8, "asymmetry": 0.02, "isotope": "2H", "quadrupole_coupling_size_MHz": 0.193, "highest_NQR_line_MHz": 0.146}, "H20": {"Vzz_1e21_V_per_m2": 2.81, "asymmetry": 0.02, "isotope": "2H", "quadrupole_coupling_size_MHz": 0.194, "highest_NQR_line_MHz": 0.147}, "H21": {"Vzz_1e21_V_per_m2": 2.81, "asymmetry": 0.02, "isotope": "2H", "quadrupole_coupling_size_MHz": 0.194, "highest_NQR_line_MHz": 0.146}, "H22": {"Vzz_1e21_V_per_m2": 2.82, "asymmetry": 0.02, "isotope": "2H", "quadrupole_coupling_size_MHz": 0.195, "highest_NQR_line_MHz": 0.147}, "N1": {"Vzz_1e21_V_per_m2": -7.94, "asymmetry": 0.19, "Vzz_axis": "towards a neighbouring C", "isotope": "14N", "quadrupole_coupling_size_MHz": 3.92, "highest_NQR_line_MHz": 3.13}, "N2": {"Vzz_1e21_V_per_m2": -13.7, "asymmetry": 0.02, "Vzz_axis": "at 79° to its shortest bond (to C)", "isotope": "14N", "quadrupole_coupling_size_MHz": 6.75, "highest_NQR_line_MHz": 5.1}}}, "ground_state": {"method": "r²SCAN+rVV10", "program": "dft", "energy_above_hull_meV_per_atom": 140, "magnetic_order": "none"}, "notes_on_the_results": {"notes": ["By Löwdin's projections, N1's p orbital along the axis of Vzz holds 1.49 electrons, and the two across it 1.12 each on average; N2's p orbital along the axis of Vzz holds 1.75 electrons, and the two across it 1.13 each on average. These counts move charge from anions to cations, so they compare only between sites with like neighbours, and to about 0.03 electron. In our tests such counts followed large changes of a gradient, but not always those of about 10%.", "Where the asymmetry is near 1, Vzz's sign and axis say little.", "The remaining notes are on the crystal's structure and ground state.", "Its volume ends 6% smaller than in the measured structure from which it began. The calculation leaves out thermal and zero-point expansion."]}, "run_times": {"this_property": ["r²SCAN+rVV10 single point with electric field gradients (78 atoms, 72 k-points): 25 s on 16 vCPUs (AMD EPYC).", "r²SCAN+rVV10 single point (78 atoms, 72 k-points): 41 s on 16 vCPUs (AMD EPYC).", "Together these used 18 vCPU-minutes."]}}